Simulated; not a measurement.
{"formula": "CrCoP", "space_group": "P-62m", "property": "relaxed structure and formation energy", "method": {"name": "r²SCAN", "program": "dft", "known_error": "On magnetic metals in our tests, it missed measured formation enthalpies by 0.08 eV per atom and volumes by 2% on average. Its competing phases and elements may have used any of our builds. Put on one zero, their energies agreed within 0.13 meV per atom in nine of ten, but about one magnetic run in fifty ended in another state."}, "notes": ["A learned potential took the relaxation's first steps, and DFT finished it. No distortion of lower symmetry was looked for, except any that an order of spins or orbitals brings, so the crystal may be unstable against one.", "The hull is built from a list of measured and predicted phases of these elements, in the same method. Most of those were relaxed by a learned potential and then loosely by DFT, which in a few left the potential's cell as it was.", "In our tests the cohesive energies of 22 transition metals missed by 0.4 eV per atom on average, and a compound carries its elements' errors in proportion.", "The states at the Fermi level are averaged over about 0.1 eV.", "A label such as P1 counts that element's sites, in the structure's order.", "r²SCAN puts the magnetic metals Cr, Fe and Co too low in energy beside many of their compounds, so one that has been made can seem unstable, most of all where that element is among its competing phases. In our tests, the formation energies of CoSb, Co₂P, Zr₂Co, HfCo₂, FeGe, FeSi and Cr₃Si lay about 0.1 to 0.2 eV per atom above measured ones, but those of Pt's alloys with Cr or Fe (CrPt₃, FePt, FePt₃ and Fe₃Pt) lay about as far below.", "r²SCAN can give a metal moments that are too large, or that the real one lacks, and can choose the wrong order.", "r²SCAN's large moments on Cr made several metals' volumes over 5% too large in our tests."], "caution": "Some of these results are doubtful; see the notes after them.", "structure": {"cell": {"a": 5.816, "c": 3.524}, "sites": [["Cr", "3f", 0.4125, 0, 0], ["Co", "3g", 0.7459, 0, 0.5], ["P", "1a", 0, 0, 0], ["P", "2d", "1/3", "2/3", 0.5]], "relaxed_in": "r²SCAN", "before_relaxation": {"source": "a calculated one from the Open Quantum Materials Database", "space_group": "P-62m", "cell": {"a": 5.69, "c": 3.521}, "sites": [["Cr", "3f", 0.4092, 0, 0], ["Co", "3g", 0.744, 0, 0.5], ["P", "1a", 0, 0, 0], ["P", "2d", "1/3", "2/3", 0.5]]}}, "values": {"formation_energy_eV_per_atom": -0.539, "energy_above_hull_meV_per_atom": 15, "cohesive_energy_eV_per_atom": 4.41, "band_gap_eV": 0.0, "states_at_fermi_level_per_eV_per_atom": 0.68, "unenhanced_sommerfeld_coefficient_mJ_per_K2_per_mol_of_atoms": 1.6, "density_g_per_cm3": 6.85, "volume_Å3_per_atom": 11.47, "magnetic_order": "antiferromagnetic", "kind_of_order_is_decided_in_this_method": true, "net_moment_μB_per_formula_unit": 0.0, "dimensions_of_bonding": 3, "is_polar": false, "nearest_neighbours_Å": {"Co–P": 2.21, "Cr–P": 2.4}, "neighbours": {"Cr": "5 P (1 at 2.40 and 4 at 2.49 Å), 6 Co (2 at 2.62 and 4 at 2.74 Å) and 4 Cr at 3.04 Å", "Co": "4 P (2 at 2.21 and 2 at 2.30 Å), 2 Co at 2.56 Å and 6 Cr (2 at 2.62 and 4 at 2.74 Å) [CoP₄ tetrahedron, angles 99 to 115°]", "P1": "6 Co at 2.30 Å and 3 Cr at 2.40 Å [PCo₆Cr₃ tricapped trigonal prism]", "P2": "3 Co at 2.21 Å and 6 Cr at 2.49 Å [PCo₃Cr₆ tricapped trigonal prism]"}, "lowest_mixture_of_other_formulas": [{"formula": "Co2P", "space_group": "Fm-3m", "share_of_atoms": 0.5, "formation_energy_eV_per_atom": -0.455, "structure_is_by_analogy": true}, {"formula": "Cr2P", "space_group": "P-62m", "share_of_atoms": 0.5, "formation_energy_eV_per_atom": -0.406, "structure_is_from": "the Materials Project"}], "energy_above_that_mixture_meV_per_atom": -109}, "notes_on_the_results": {"notes": ["Through its 5 P, Cr shares edges with 6 Cr and 6 Co, and corners with 10 Cr (Cr–P–Cr 120 to 139°) and 6 Co. Through its 4 P, Co shares edges with 6 Cr and 2 Co, and corners with 6 Cr and 10 Co (Co–P–Co 100 to 143°).", "The formation energy is relative to antiferromagnetic bcc Cr, ferromagnetic fcc Co (lower in r²SCAN than its usual form) and black P (measured enthalpies usually start from red P or else from white P, which lies higher).", "The crystal lies 15 meV per atom above another structure of this formula, one from the Materials Project in space group Pnma. That structure has a formation energy of −0.555 eV per atom and 11.5 Å³ per atom, and is listed with 12 atoms in its primitive cell. On its own mesh of k-points, that structure's gap is zero in r²SCAN (a full calculation may find another magnetic order, and a gap that differs by about 1 eV). The Materials Project or the COD lists a sample in that space group.", "The Co₂P in the mixture lies 50 meV per atom below a measured form, which is in space group Pnma (COD 9009202).", "A non-collinear magnetic order, of which none was calculated, is likely to be lower.", "In its magnetic order, a distortion strains the crystal by up to 0.5% and shifts atoms by up to 0.03 Å, which is averaged out in the structure that is given."]}, "run_times": {"relaxation_and_ground_state": ["The learned potential PET-OMat, first guess at the structure, which DFT may not use (9 atoms): 10 s on 4 vCPUs (AMD EPYC).", "r²SCAN single point, 7 runs (9 atoms): from 11 s (360 k-points, light settings) to 54 s (1,215 k-points, spin-polarised) on 4 vCPUs (Intel Xeon), summing to 3.5 min.", "r²SCAN single point, 11 runs (spin-polarised): from 9 s (18 atoms, 180 k-points, light settings) to 63 s (18 atoms, 750 k-points) on 16 vCPUs, summing to 4.8 min.", "r²SCAN relaxation, 5 runs (spin-polarised): from 16 s (9 atoms, 539 k-points, 10 steps) to 69 s (18 atoms, 180 k-points, 7 steps) on 16 vCPUs, summing to 3.3 min.", "r²SCAN single point with band energies (18 atoms, 750 k-points, bands at 219 k-points, spin-polarised): 91 s on 16 vCPUs (Intel Xeon).", "Together these used 2.8 vCPU-hours."]}}